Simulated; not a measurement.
{"formula": "Pd3CuAg2", "space_group": "Cmmm", "property": "electric field gradients and quadrupole couplings", "method": {"name": "r²SCAN", "program": "dft", "known_error": "In our tests on 74 crystals, 83 quadrupole couplings of various elements lay typically 10% from the measured ones, and within 25% four times in five, though small ones can be far off."}, "notes": ["The gradients are for atoms at rest. Vzz is the tensor's principal value of largest size. A coupling is the size of eQVzz/h, for the isotope's tabulated quadrupole moment Q (Stone, IAEA, INDC(NDS)-0833, 2021). A site's number counts its element's sites in the structure's order."], "caution": "Some of these results are doubtful; see the notes after them.", "values": {"sites": {"Pd1": {"Vzz_1e21_V_per_m2": null}, "Pd2": {"Vzz_1e21_V_per_m2": null}, "Cu": {"Vzz_1e21_V_per_m2": -1.25, "asymmetry": 0.13, "Vzz_axis": "along c", "isotope": "63Cu", "quadrupole_coupling_size_MHz": 6.66, "highest_NQR_line_MHz": 3.34}, "Ag1": {"Vzz_1e21_V_per_m2": -1.68, "asymmetry": 0.44}, "Ag2": {"Vzz_1e21_V_per_m2": 1.42, "asymmetry": 0.89}, "Ag3": {"Vzz_1e21_V_per_m2": -1.8, "asymmetry": 0.37}}}, "structure": {"cell": {"a": 3.961, "b": 11.926, "c": 7.68}, "sites": [["Pd", "4k", 0, 0, 0.2405], ["Pd", "8n", 0, 0.33, 0.2332], ["Cu", "4i", 0, 0.1685, 0], ["Ag", "2b", 0.5, 0, 0], ["Ag", "2c", 0.5, 0, 0.5], ["Ag", "4j", 0, 0.1669, 0.5]], "relaxed_in": "r²SCAN", "starting_structure": "a calculated one from the Alexandria database"}, "ground_state": {"method": "r²SCAN", "program": "dft", "energy_above_hull_meV_per_atom": 37, "magnetic_order": "none"}, "notes_on_the_results": {"notes": ["In 10²¹ V/m², Vzz comes out as −1.81 (asymmetry 0.59) at Pd1 and −1.52 (asymmetry 0.33) at Pd2. That isn't given as a value, since it changes much with the k-points.", "At Cu, a coarser mesh of k-points changes the gradient by 7%.", "By Löwdin's projections, Cu's d orbitals hold 9.78 electrons, and dxy + dx²−y² − (dxz + dyz)/2 − dz² is 0.00, with z along the axis of Vzz. These counts move charge from anions to cations, so they compare only between sites with like neighbours, and to about 0.03 electron. A positive imbalance makes Vzz more positive, but uneven p orbitals, which aren't counted, often outweigh it.", "At Ag1, Ag2 and Ag3, a coarser mesh of k-points may change the gradient by up to a quarter, or by 0.04 × 10²¹ V/m² where it is small.", "Where the asymmetry is near 1, Vzz's sign and axis say little."]}, "run_times": {"this_property": ["r²SCAN single point with electric field gradients, 2 runs (12 atoms): 17 s (540 k-points) and 24 s (1,120 k-points) on 16 vCPUs (Intel Xeon).", "r²SCAN single point (12 atoms, 540 k-points): 27 s on 16 vCPUs (Intel Xeon).", "Together these used 18 vCPU-minutes."]}}